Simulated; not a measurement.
{"formula": "AgCd2InS4", "space_group": "I-42m", "property": "point defect", "of": {"defect": "In vacancy"}, "method": {"name": "HSE06 supercell at one k-point, with the atoms held where r²SCAN+rVV10 left them after a search in PBEsol, and corrected for its size", "program": "VASP 6.6.1, with our DFT code for the band gap and the permittivities, and pydefect 0.10.1 for the correction", "known_error": "This sort of defect wasn't checked systematically, but donors' levels deeper than 0.1 eV were 0.3 eV from measured ones on average, and anion vacancies' 0.5 eV; it binds localised holes less deeply than our study in r²SCAN, by up to 2 eV in the widest gaps."}, "notes": ["Charges from +3 to −3 were calculated, in a supercell of 48 atoms whose images lie 10.9 Å apart. There, at one mean-value k-point, away from Γ, VASP relaxed 38 defect structures with PBEsol, and then, with r²SCAN+rVV10, the best at each charge that the defect held. A relaxation stops, often at its first step in the second functional, once it is predicted to gain under 4 meV more in the first or 8 meV in the second, and that gain is counted. One that runs out of steps may have up to 50 meV left. The size correction (after Kumagai and Oba) uses a static permittivity of 9.1 to 9.3 by axis.", "At a charge of −1 or above, the vacancy's holes can bond the anions around it in many ways. So further starting structures brought those anions together, or moved one towards the empty site. The most promising new structures, if any, were also relaxed in r²SCAN+rVV10, and count where it finds them clearly lower. A still lower one isn't ruled out.", "Only the nearest neighbours are listed, so longer bonds may be left out.", "The remaining notes are on the crystal's structure and ground state.", "r²SCAN+rVV10 puts Cu's and Ag's filled d levels too high, so such a compound's gap is typically 0.6 to 1.1 eV too narrow, and can close."], "caution": "Some of these results are doubtful; see the notes after them.", "structure": {"cell": {"a": 5.864, "c": 11.463}, "sites": [["Ag", "2a", 0, 0, 0], ["Cd", "4d", 0, 0.5, 0.25], ["In", "2b", 0, 0, 0.5], ["S", "8i", 0.2444, 0.2444, 0.377]], "relaxed_in": "r²SCAN+rVV10", "starting_structure": "a calculated one from the Alexandria database"}, "values": {"host_band_gap_eV": 1.76, "stable_charges": null, "transition_levels": [{"charges": "+3/+1", "above_valence_band_eV": 0.36, "below_conduction_band_eV": 1.4}, {"charges": "+1/-1", "above_valence_band_eV": 0.89, "below_conduction_band_eV": 0.87}, {"charges": "-1/-3", "above_valence_band_eV": null, "below_conduction_band_eV": null}]}, "ground_state": {"method": "r²SCAN+rVV10", "program": "our DFT code", "energy_above_hull_meV_per_atom": 5, "magnetic_order": "none"}, "notes_on_the_results": {"notes": ["VASP then ran HSE06 on eight of the defect's structures and on the perfect cell, with the atoms held. Those are the states that were stable in r²SCAN or might become so, and the hybrid hasn't tested any other charge. The valence-band top is the perfect cell's highest level, moved by r²SCAN's step from its k-point to the true top, and the gap of 1.8 eV is HSE06's by our DFT code.", "A hybrid can put a charge's structures and spins in another order than r²SCAN+rVV10 does, and tends to favour bonds between anions. So any other one that r²SCAN+rVV10 had relaxed was to be repeated too, if by r²SCAN+rVV10's differences of energy it would come within 0.2 eV of being stable in HSE06, or within 0.8 eV where it has more such bonds than r²SCAN+rVV10's choice. That added one run, at a charge of +1, but that changes none of the stable states.", "The level (+3/+1) lies 0.36 eV above the valence-band top and 1.40 eV below the conduction-band bottom. It takes more than one electron at once, but there the charge +2 lies 0.05 eV higher, so near that a negative U isn't shown. (+1/−1) lies 0.89 eV above the valence-band top and 0.87 eV below the conduction-band bottom. It takes more than one electron at once, but there the charge 0 lies 0.09 eV higher, so near that a negative U isn't shown.", "At a charge of −3, its 4 nearest S (at first 2.47 Å away) move about 0.25 Å inwards. At a charge of −1, one S atom nearby moves 1.0 Å towards the site, and then has 1 S at 2.08 Å, while one other S atom moves 1.0 Å towards the site. At a charge of +1, one S atom nearby moves 2.2 Å, into the empty site, and then has 2 S at 2.09 Å. At a charge of +3, one S atom nearby moves 2.2 Å, into the empty site, and then has 2 S at 1.97 to 2.11 Å, while one other S atom moves 2.0 Å towards the site, and 4 atoms have between them formed 3 S–S bonds of 1.97 to 2.12 Å.", "With self-interaction taken out, the study in r²SCAN traps a hole 1.60 eV from the valence-band top, at a charge of −2. Methods can differ by half an eV or more on such a carrier, even on one structure.", "The study in r²SCAN has these doubts, which the hybrid hasn't tested. With the Fermi level at the conduction-band bottom, Cd on In's site and a distant vacancy of Cd together cost 1.5 eV less, so there this vacancy may turn into such a pair.", "Separate calculations, on this crystal or similar ones, suggest that, at a charge of −2 or −3, the vacancy may have a lower structure than this search found, in which an atom of another element has left its own site for the empty one. So the values that this is estimated to change most aren't given, and others may be off by some tenths of an eV. The other values and notes are for the structures that were found, which may persist behind a barrier that wasn't calculated."]}, "run_times": {"this_property": ["Our DFT code, r²SCAN single point, 2 runs (8 atoms): 9 s (75 k-points) and 10 s (200 k-points) on 4 vCPUs (AMD EPYC).", "Our DFT code, r²SCAN single point with band energies, 3 runs (8 atoms): from 7 s (75 k-points, bands at 3 k-points) to 15 s (75 k-points, bands at 49 k-points) on 4 vCPUs (AMD EPYC), summing to 32 s.", "Our DFT code, HSE06 single point (8 atoms, 75 k-points): 25 s on 16 vCPUs (AMD EPYC).", "Our DFT code, r²SCAN DFPT Γ-point phonons, permittivity and Born charges with their ground state (8 atoms, 147 k-points, 8×8×8 k-mesh for the density and further k-points of its own for the field's response): 71 s on 16 vCPUs (AMD EPYC).", "pydefect, finite-size charge corrections, 60 runs: 2 to 4 s each on 4 vCPUs, summing to 2.5 min.", "Its runs, timed or not, include those on the perfect crystal, and the semilocal search for the defect's structures."]}}